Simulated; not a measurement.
{"formula": "Rb2InNpCl6", "space_group": "P2_1/c", "property": "magnetic ground state among collinear orders", "method": {"name": "r²SCAN+U (U = 1 eV on Np)", "program": "dft", "known_error": "Our tests don't give its error for the magnetic order of a compound of Np or Pu, and it can choose the wrong order, or give one to a crystal that really has none."}, "notes": ["The moments are spins alone, and a site's is that within a sphere whose radius is about 0.4 of its atom's shortest bond.", "The values with spin–orbit coupling rest on a further run, with no atom moved and the spins started along c. All the others leave it out. A small change in an actinide's spin doesn't show that the coupling matters little.", "The moments on neptunium are the spins alone, without the orbital moment, which opposes the spin and is usually as large or larger. The real moments on neptunium, and their order, may be quite different, or they may vanish.", "This is the lowest state found from six collinear starts.", "With spin–orbit coupling a gap in r²SCAN+U is usually too narrow, so it needn't be nearer the real one than the gap without."], "caution": "Some of these results are doubtful; see the notes after them.", "values": {"magnetic_order": "ferromagnetic", "kind_of_order_is_decided_in_this_method": false, "net_moment_μB_per_formula_unit": 4.0, "magnetisation_T": 0.13, "site_moments_μB": {"Np": 3.7}, "with_spin_orbit": {"sizes_of_spin_moments_μB": {"Np": 3.57}, "net_spin_moment_μB_per_formula_unit": 3.88}, "without_it_on_the_same_k_points": {"sizes_of_spin_moments_μB": {"Np": 3.7}, "net_spin_moment_μB_per_formula_unit": 4.0}}, "structure": {"cell": {"a": 7.618, "b": 8.294, "c": 13.089, "beta": 123.25}, "sites": [["Rb", "4e", 0.2149, 0.0783, 0.7472], ["In", "2a", 0, 0, 0], ["Np", "2d", 0.5, 0, 0.5], ["Cl", "4e", 0.1535, 0.1783, 0.4455], ["Cl", "4e", 0.2656, 0.7197, 0.4336], ["Cl", "4e", 0.3902, 0.0537, 0.2647]], "relaxed_in": "r²SCAN+U (U = 1 eV on Np)", "starting_structure": "a calculated one from the Alexandria database"}, "ground_state": {"method": "r²SCAN+U", "program": "dft", "energy_above_hull_meV_per_atom": 45}, "notes_on_the_results": {"notes": ["The magnetic order is undecided, since the lowest states are too close to rank with confidence. One of them has opposed spins and no net moment, and the values are for another. The spins lie 7.6 Å or more apart and hardly couple, so they would be paramagnetic at all but the lowest temperatures.", "The electrons with a U may settle in several states, and this is the lowest that a search found in this cell."]}}